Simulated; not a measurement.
{"formula": "Y2Zn7Al", "space_group": "P-4m2", "property": "optical response and colour of a metal", "method": {"name": "r²SCAN", "program": "dft", "known_error": "In our tests on 21 metals, its reflectance near 633 nm missed the measured one by 4 percentage points in the median, but by 19 to 28 in copper, TiN and AuAl₂, and in an earlier test by 38 in VN."}, "notes": ["The spectrum is that of independent particles, without local fields or spin–orbit coupling. The free electrons' damping isn't calculated, but taken as 0.1 eV. The transitions between bands are smeared by 0.1 eV, and their lifetimes, which would smooth peaks and dips, are left out.", "A reflectance is a flat surface's at normal incidence, and the colour is that of its mirror reflection in daylight. They and ε are means over polarisations. The film is free-standing and has that mean ε, and the sunlight is AM1.5G. The sphere is far smaller than the wavelength, and a value for a range is a mean over photon energy. The dip is the lowest clear local minimum from 390 to 750 nm, and its place is only rough.", "The lowest plasmon is taken as the first energy at which ε₁ rises through zero with an ε₂ under 2, or under 5 if that zero is sharp. The strongest peak of energy loss can lie far higher. Over 8 eV ε₁ often grazes zero, so the plasmon can be many eV wide, and another zero could have counted. Its energy hasn't been tested against measurement."], "values": {"unscreened_plasma_energy_of_free_electrons_eV": 5.86, "least_unscreened_plasma_energy_over_polarisations_eV": 5.38, "polarisation_of_plasmon_and_onset": "across c", "lowest_plasmon_eV": 13.24, "interband_onset_eV": null, "reflectance_percent": {"450 nm": 45, "550 nm": 49, "633 nm": 49, "650 nm": 51}, "permittivity_at_633_nm": {"ε1": -2.6, "ε2": 11}, "dip_in_reflectance": {"wavelength_nm": 440, "reflectance_percent": 45}, "interband_ε2": {"0.5 eV": 54, "0.75 eV": 41, "1 eV": 27, "1.25 eV": 23, "1.5 eV": 12, "2 eV": 11, "3 eV": 14, "5 eV": 7.3}, "plasmonic_quality_−ε1/ε2_at_633_nm": 0.23, "colour_CIELAB": {"L*": 75, "a*": 0, "b*": 3, "C*": 3}, "sunlight_absorbed_by_an_opaque_piece_percent": 35, "daylight_through_a_10_nm_film_percent": 34, "width_of_hyperbolic_range_eV": 0.0, "absorption_of_a_small_sphere_in_water_um2_per_um3": {"400 to 700 nm": 20, "700 to 1350 nm": 5.4}, "mean_interband_ε2_from_800_to_2500_nm": 30}, "structure": {"cell": {"a": 4.09, "c": 10.631}, "sites": [["Y", "2g", 0, 0.5, 0.2482], ["Zn", "1a", 0, 0, 0], ["Zn", "1b", 0.5, 0.5, 0], ["Zn", "1c", 0.5, 0.5, 0.5], ["Zn", "2g", 0, 0.5, 0.6398], ["Zn", "2g", 0, 0.5, 0.8652], ["Al", "1d", 0, 0, 0.5]], "relaxed_in": "r²SCAN", "starting_structure": "a calculated one from the Alexandria database"}, "ground_state": {"method": "r²SCAN", "program": "dft", "energy_above_hull_meV_per_atom": 5, "magnetic_order": "none"}, "notes_on_the_results": {"notes": ["The free electrons' plasma energy is 5.86 eV (6.1 across c and 5.4 along c). The plasmon is given for light polarised across c, where the crystal conducts best. That polarisation's ε₁ first rises through zero at 2.64 eV, but with an ε₂ of 11 that is too damped to count as a plasmon. The lowest zero that is sharp, or has little loss, is the plasmon at 13.24 eV.", "Up to 8 eV, the mean ε₂ of the transitions between bands has a local peak of 16 at 3.6 eV. For light polarised across c, the ε₂ of the transitions between bands is already over 1 at 0.3 eV, the lowest energy that is looked at, so no onset is given. A clear window, in which it stays under 1 just above the plasmon, is looked for only where the plasmon lies under 5 eV.", "At 633 nm, depending on the polarisation, it reflects 52% across c and 45% along c, a contrast of 7 points.", "The absorption of a small sphere of it in water has no strong, clear peak between 0.5 and 5 eV, but rises to 64 μm² per μm³ by 5 eV. The sphere's plasmon needs ε₁ near −3.5 and a small ε₂.", "From 2.74 eV to 3.51 eV, ε₁ is negative for one polarisation and positive for another, and that is the widest of several such stretches. But to count as hyperbolic it has to be larger in size than ε₂ in both, and no such range is 0.05 eV wide. Within that stretch it comes nearest at 3.00 eV, where ε is 1.7 + 14i across c and −1.8 + 14i along c."]}, "run_times": {"this_property": ["r²SCAN single point with independent-particle optics (10 atoms, 324 k-points, 63 empty bands): 17 min on 4 vCPUs (AMD EPYC)."]}}